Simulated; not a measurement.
{"formula": "Zr6MnGe2", "space_group": "P-62m", "property": "surface energy and work function", "of": {"face": "(0 0 0 1)", "terminations": ["Zr3Ge2, with Zr3Mn at 1.88 Å beneath it as cut", "Zr3Mn, with Zr3Ge2 at 1.88 Å beneath it as cut"]}, "method": {"name": "r²SCAN on a slab", "program": "dft", "known_error": "In our r²SCAN tests on four faces of Fe and Ni, work functions were 0.25 to 1.0 eV too low, and Fe's mean surface energy matched measurement; other magnets' are untested."}, "notes": ["The slab was started in the crystal's magnetic order, and no other was tried at the face.", "The surface stress is rough: in our test on one face of a metal, it went from 0.8 to 1.9 N/m with the mesh and the thickness.", "The moments are sizes, for each element's outermost atoms, however deep those lie. Each is within a sphere whose radius is about 0.4 of its atom's shortest bond, so a change in that bond at the face changes the value by that alone.", "The cut breaks 31.0 Zr–Zr (3.16 to 3.75 Å), 12.4 Zr–Ge (2.94 Å) and 6.2 Zr–Mn (2.65 Å) bonds per nm², for the two new faces together.", "The slab's two sides differ, so its energy and stress are their means, and any pair of numbers is in the order of the terminations.", "The slab is bare and stoichiometric. A learned potential (PET-OMat) chose its cut and starting positions, from which r²SCAN relaxed it, with its middle held. A reconstruction may have been missed, and no other thickness was tried.", "The remaining notes are on the crystal's structure and ground state.", "r²SCAN can give a metal moments that are too large, or that the real one lacks, and can choose the wrong order."], "values": {"mean_surface_energy_J_per_m2": 1.74, "work_function_eV": [3.49, 3.48], "mean_tensile_surface_stress_averaged_over_directions_N_per_m": 1.6, "outer_atoms_move_out_from_slab_middle_A": [{"Zr": 0.02, "Ge": -0.14}, {"Zr": -0.21, "Mn": 0.34}], "moment_within_spheres_of_topmost_atoms_μB": [{"Mn": 3.19}, {"Mn": 4.14}], "their_moment_within_spheres_in_the_crystal_μB": [{"Mn": 2.76}, {"Mn": 2.76}]}, "structure": {"cell": {"a": 7.475, "c": 3.752}, "sites": [["Zr", "3f", 0.4103, 0, 0], ["Zr", "3g", 0.7502, 0, 0.5], ["Mn", "1a", 0, 0, 0], ["Ge", "2d", "1/3", "2/3", 0.5]], "relaxed_in": "r²SCAN", "starting_structure": "a calculated one from the Open Quantum Materials Database", "slab": {"atoms": 27, "thickness_A": 11.3, "surface_cell": {"a": 7.48, "b": 7.48, "gamma": 120.0}}}, "ground_state": {"method": "r²SCAN", "program": "dft", "energy_above_hull_meV_per_atom": 65, "magnetic_order": "ferromagnetic"}, "run_times": {"this_property": ["The learned potential PET-OMat, first guess at the structure, which DFT may not use (9 atoms): 12 s on 4 vCPUs (AMD EPYC).", "The learned potential PET-OMat, screening and relaxations of candidate slabs, 3 runs (at most 96 atoms): from 30 s (1 face) to 3.8 min (10 faces) on 16 vCPUs (AMD EPYC), summing to 5.0 min.", "r²SCAN relaxation in a fixed cell, 3 runs (spin-polarised, cell with vacuum): from 43 s (27 atoms, 25 k-points, 7 steps) to 3.3 min (18 atoms, 50 k-points, 6 steps) on 16 vCPUs, summing to 6.5 min.", "r²SCAN single point, 6 runs (spin-polarised): from 16 s (9 atoms, 1,152 k-points) to 3.6 min (27 atoms, 75 k-points, cell with vacuum) on 16 vCPUs, summing to 8.4 min.", "Together these used 5.3 vCPU-hours.", "These runs were for 3 cuts of its faces together."]}}